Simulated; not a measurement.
{"formula": "TaNi2Te2S", "space_group": "P2_1/m", "property": "relaxed structure and formation energy", "method": {"name": "r²SCAN+rVV10", "program": "dft", "known_error": "On layered crystals in our tests, it missed measured formation enthalpies by 0.08 eV per atom and volumes by 1.9% on average. Its competing phases and elements may have used any of our builds. Put on one zero, their energies agreed within 0.13 meV per atom in nine of ten, but about one magnetic run in fifty ended in another state."}, "notes": ["A learned potential took the relaxation's first steps, and DFT finished it. No distortion of lower symmetry was looked for, except any that an order of spins or orbitals brings, so the crystal may be unstable against one.", "The values with spin–orbit coupling rest on a further run, with no atom moved. All the others leave it out.", "The hull is built from a list of measured and predicted phases of these elements, in the same method. Most of those were relaxed by a learned potential and then loosely by DFT, which in a few left the potential's cell as it was.", "In our tests the cohesive energies of 22 transition metals missed by 0.4 eV per atom on average, and a compound carries its elements' errors in proportion.", "The states at the Fermi level are averaged over about 0.1 eV.", "A label such as Ni1 counts that element's sites, in the structure's order.", "The formation energy is relative to ferromagnetic fcc Ni, bcc Ta, trigonal Te and orthorhombic S₈.", "Our list of phases has no other structure of this formula, so none was compared."], "values": {"formation_energy_eV_per_atom": -0.508, "energy_above_hull_meV_per_atom": 50, "cohesive_energy_eV_per_atom": 4.88, "band_gap_eV": 0.0, "states_at_fermi_level_per_eV_per_atom": 0.51, "unenhanced_sommerfeld_coefficient_mJ_per_K2_per_mol_of_atoms": 1.2, "density_g_per_cm3": 7.66, "volume_Å3_per_atom": 21.15, "magnetic_order": "none", "formation_energy_with_spin_orbit_eV_per_atom": -0.503, "band_gap_with_spin_orbit_eV": 0.0, "states_at_fermi_level_with_spin_orbit_per_eV_per_atom": 0.5, "dimensions_of_bonding": 2, "is_polar": false, "nearest_neighbours_Å": {"Ni–S": 2.24, "Ta–S": 2.34, "Ni–Ni": 2.49, "Ni–Te": 2.51}, "neighbours": {"Ni1": "2 Ni at 2.49 Å, 4 Te (2 at 2.51, 1 at 2.57 and 1 at 2.68 Å) and 3 Ta (1 at 2.65 and 2 at 2.71 Å) [NiTe₄ tetrahedron, angles 95 to 123°]", "Ni2": "3 S (2 at 2.24 and 1 at 2.25 Å), 2 Ni at 2.54 Å, 1 Te at 2.63 Å and 2 Ta at 2.80 Å [NiS₃Te tetrahedron, angles 96 to 113°]", "Ta": "1 S at 2.34 Å, 5 Ni (1 at 2.65, 2 at 2.71 and 2 at 2.80 Å) and 4 Te (2 at 2.77 and 2 at 2.89 Å) [1 more Te at 3.64 Å]", "Te1": "3 Ni (2 at 2.51 and 1 at 2.68 Å) and 2 Ta at 2.89 Å", "Te2": "2 Ni at 2.57 and 2.63 Å and 2 Ta at 2.77 Å", "S": "3 Ni (2 at 2.24 and 1 at 2.25 Å) and 1 Ta at 2.34 Å"}, "shortest_distances_of_other_pairs_Å": {"Ta–Ta": 3.69}, "lowest_mixture_of_other_formulas": [{"formula": "Ni3Te4", "space_group": "Fd-3m", "share_of_atoms": 0.331, "formation_energy_eV_per_atom": -0.23, "structure_is_by_analogy": true}, {"formula": "Ta2Ni3Te5", "space_group": "Pnma", "share_of_atoms": 0.288, "formation_energy_eV_per_atom": -0.415, "structure_is_from": "the Materials Project"}, {"formula": "NiTa3S6", "space_group": "P6_322", "share_of_atoms": 0.278, "formation_energy_eV_per_atom": -1.174, "structure_is_by_analogy": true}, {"formula": "TaNi3", "space_group": "I4/mmm", "share_of_atoms": 0.103, "formation_energy_eV_per_atom": -0.346, "structure_is_from": "the Materials Project"}], "energy_above_that_mixture_meV_per_atom": 50}, "structure": {"cell": {"a": 7.224, "b": 3.693, "c": 10.032, "beta": 108.53}, "sites": [["Ni", "2e", 0.0484, 0.25, 0.4347], ["Ni", "2e", 0.585, 0.25, 0.0841], ["Ta", "2e", 0.2122, 0.25, 0.711], ["Te", "2e", 0.7063, 0.25, 0.4852], ["Te", "2e", 0.9689, 0.25, 0.1665], ["S", "2e", 0.5408, 0.25, 0.8513]], "relaxed_in": "r²SCAN+rVV10", "before_relaxation": {"source": "a calculated one, made by putting other elements into a structure from the Materials Project or the Crystallography Open Database and relaxing it with the learned potential PET-OMat", "space_group": "P2_1/m", "cell": {"a": 7.609, "b": 3.709, "c": 10.178, "beta": 109.26}, "sites": [["Ni", "2e", 0.043, 0.25, 0.4335], ["Ni", "2e", 0.5872, 0.25, 0.0855], ["Ta", "2e", 0.216, 0.25, 0.7107], ["Te", "2e", 0.7166, 0.25, 0.4897], ["Te", "2e", 0.9546, 0.25, 0.1657], ["S", "2e", 0.5322, 0.25, 0.852]]}}, "notes_on_the_results": {"notes": ["Through its 4 Te, Ni1 shares edges with 2 Ni and 3 Ta, and corners with 3 Ni (Ni–Te–Ni 95 to 101°) and 2 Ta. Through its 1 Te and 3 S, Ni2 shares edges with 2 Ni and 2 Ta, and corners with 3 Ni (Ni–S/Te–Ni 101 to 111°) and 1 Ta. Through its 4 Te and 1 S, Ta shares edges with 5 Ni and 2 Ta, and corners with 3 Ni.", "The strongest bonds, judged by their lengths, form layers, and the shortest contact between those is Te–Te at 3.60 Å.", "No lower state came from starting with parallel or opposed spins."]}, "run_times": {"relaxation_and_ground_state": ["r²SCAN+rVV10 single point, 2 runs (12 atoms): 18 s (120 k-points, light settings) and 27 s (36 k-points, spin-polarised) on 4 vCPUs (AMD EPYC).", "r²SCAN+rVV10 single point, 15 runs (light settings): from 7 s (12 atoms, 144 k-points) to 50 s (24 atoms, 72 k-points, spin-polarised) on 16 vCPUs (AMD EPYC), summing to 5.2 min.", "r²SCAN+rVV10 relaxation, 2 runs (12 atoms): 24 s (336 k-points, 4 steps) and 27 s (144 k-points, 8 steps) on 16 vCPUs (AMD EPYC).", "r²SCAN+rVV10 single point with band energies (12 atoms, 168 k-points, bands at 270 k-points): 17 s on 16 vCPUs (AMD EPYC).", "r²SCAN+rVV10 single point with density of states (12 atoms, 80 k-points, 640-point k-mesh for the density of states): 14 s on 16 vCPUs (AMD EPYC).", "r²SCAN+rVV10+SOC single point with density of states (12 atoms, 80 k-points, 640-point k-mesh for the density of states): 52 s on 16 vCPUs (AMD EPYC).", "Together these used 2.0 vCPU-hours."]}}